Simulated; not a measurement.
{"formula": "LaMg3Sb3", "space_group": "R-3", "property": "phonon spectrum", "method": {"name": "harmonic phonons by finite displacements in r²SCAN+rVV10", "program": "The DFT code for the forces and phonopy 4.13 for the interpolation, with our own scripts for the force constants and sums", "known_error": "In our tests of r²SCAN on insulators without moments, the highest optical frequency at Γ, without any longitudinal shift, was typically 1.3% from the measured one (91 crystals) and the entropy at 298 K 1.2% (62), with nine in ten within about 6 and 4%, but one soft polar mode was 30% too low."}, "notes": ["The force constants are from frozen waves at 4 distinct wavevectors, on a superlattice that is at least 16 Å across.", "The LO–TO splitting is from Born charges and ε∞ found by perturbation theory with r²SCAN.", "The sums over the modes are given whether or not the crystal survives to each temperature, and leave out anharmonicity and thermal expansion.", "An instability between the calculated wavevectors could be missed, as could a weak one to a uniform strain.", "The Debye temperature is that of a Debye spectrum with the same mean frequency, and can lie far from the usual one, which rests on the sound waves.", "The dispersion's lines are in the reciprocal axes of the conventional cell, and run from Γ up to the wave that doubles the primitive cell. A point with * is interpolated, which is least sure for the lowest branches, and can make a real mode imaginary. At ζ = 0 the longitudinal modes have their shift for that direction.", "Wavevectors q are in the reciprocal axes of the conventional cell.", "The values leave out spin–orbit coupling.", "The remaining notes are on the crystal's structure and ground state.", "Without spin–orbit coupling, a narrow gap in r²SCAN+rVV10 of a compound of Sb, Te, Hg or Tl can be too wide as well as too narrow.", "With spin–orbit coupling a gap in r²SCAN+rVV10 is usually too narrow, so it needn't be nearer the real one than the gap without."], "values": {"has_imaginary_modes": false, "highest_frequency_cm-1": 276, "optical_frequencies_at_gamma_cm-1": [63, 63, 67, 78, 78, 79, 80, 81, 81, 98, 98, 106, 106, 110, 120, 121, 125, 125, 129, 136, 136, 186, 186, 196, 196, 209, 212, 217, 224, 224, 233, 239, 239, 244, 244, 251, 251, 265, 265], "frequencies_at_zone_boundary_cm-1": {"q = (1/2, 0, 1/2)": [43, 47, 49, 53, 58, 69, 71, 75, 78, 81, 84, 89, 93, 101, 102, 106, 110, 112, 119, 120, 126, 132, 133, 138, 192, 195, 196, 201, 204, 204, 216, 218, 219, 238, 240, 242, 244, 245, 257, 263, 268, 276], "q = (0, 1/2, 1)": [43, 49, 55, 61, 66, 68, 71, 73, 74, 77, 78, 88, 90, 98, 102, 110, 115, 117, 119, 119, 126, 132, 133, 136, 193, 195, 197, 201, 204, 204, 215, 218, 220, 236, 242, 242, 245, 249, 255, 257, 267, 275], "q = (0, 0, 3/2)": [48, 48, 53, 53, 65, 67, 72, 72, 76, 76, 76, 92, 92, 104, 104, 113, 113, 113, 121, 127, 127, 131, 131, 149, 186, 186, 196, 196, 210, 214, 220, 225, 225, 238, 238, 243, 246, 251, 251, 254, 259, 259]}, "dispersion_cm-1": {"(ζ, 0, 0)": {"ζ = 0": [0, 0, 0, 63, 63, 67, 78, 79, 80, 80, 81, 81, 98, 98, 106, 110, 111, 120, 121, 125, 129, 129, 136, 136, 186, 186, 196, 196, 209, 212, 217, 224, 233, 239, 239, 241, 244, 244, 251, 265, 265, 265], "ζ = 3/4*": [41, 44, 57, 61, 64, 66, 67, 72, 77, 79, 81, 85, 95, 99, 104, 109, 112, 116, 118, 123, 129, 131, 135, 140, 189, 190, 196, 198, 207, 213, 216, 223, 225, 235, 238, 243, 244, 246, 254, 260, 263, 270], "ζ = 3/2": [43, 49, 55, 61, 66, 68, 71, 73, 74, 77, 78, 88, 90, 98, 102, 110, 115, 117, 119, 119, 126, 132, 133, 136, 193, 195, 197, 201, 204, 204, 215, 218, 220, 236, 242, 242, 245, 249, 255, 257, 267, 275]}, "(ζ, ζ, 0)": {"ζ = 0": [0, 0, 0, 63, 63, 67, 78, 79, 80, 80, 81, 81, 98, 98, 106, 110, 111, 120, 121, 125, 129, 129, 136, 136, 186, 186, 196, 196, 209, 212, 217, 224, 233, 239, 239, 241, 244, 244, 251, 265, 265, 265], "ζ = 1/3*": [46, 48, 52, 56, 62, 65, 68, 74, 75, 78, 82, 89, 92, 98, 103, 107, 114, 117, 121, 123, 124, 128, 133, 138, 193, 194, 195, 202, 202, 203, 217, 218, 220, 236, 240, 242, 245, 248, 253, 264, 270, 273], "ζ = 1/2": [43, 49, 55, 61, 66, 68, 71, 73, 74, 77, 78, 88, 90, 98, 102, 110, 115, 117, 119, 119, 126, 132, 133, 136, 193, 195, 197, 201, 204, 204, 215, 218, 220, 236, 242, 242, 245, 249, 255, 257, 267, 275]}, "(0, 0, ζ)": {"ζ = 0": [0, 0, 0, 63, 63, 67, 78, 78, 79, 81, 81, 81, 98, 98, 106, 106, 112, 120, 125, 125, 129, 136, 136, 145, 186, 186, 196, 196, 209, 215, 217, 224, 224, 239, 239, 243, 244, 251, 251, 256, 265, 265], "ζ = 3/4*": [28, 28, 43, 62, 62, 65, 73, 73, 77, 80, 80, 83, 99, 99, 110, 113, 113, 118, 121, 124, 124, 135, 135, 148, 186, 186, 196, 196, 210, 215, 219, 224, 224, 239, 239, 243, 245, 251, 251, 255, 262, 262], "ζ = 3/2": [48, 48, 53, 53, 65, 67, 72, 72, 76, 76, 76, 92, 92, 104, 104, 113, 113, 113, 121, 127, 127, 131, 131, 149, 186, 186, 196, 196, 210, 214, 220, 225, 225, 238, 238, 243, 246, 251, 251, 254, 259, 259]}}, "density_of_states": {"bin_width_cm-1": 20, "percent_of_modes": [0, 1, 7, 14, 10, 11, 13, 0, 0, 8, 10, 6, 12, 6]}, "mean_frequency_cm-1": 150, "mean_frequency_by_element_cm-1": {"La": 96, "Mg": 213, "Sb": 106}, "debye_temperature_of_the_mean_frequency_K": 288, "widest_gap_cm-1": 37, "branch_groups": [{"branches": 24, "range_cm-1": [0, 149], "kinetic_energy_percent": {"Sb": 67, "La": 24}}, {"branches": 18, "range_cm-1": [186, 276], "kinetic_energy_percent": {"Mg": 89, "Sb": 10}}], "zero_point_energy_meV_per_atom": 27.9, "vibrational_free_energy_meV_per_atom": {"50 K": 27, "100 K": 22, "200 K": 0, "298 K": -34, "600 K": -179, "1000 K": -432}, "vibrational_entropy_J_per_K_mol_atoms": {"50 K": 5.1, "100 K": 14.1, "200 K": 28.0, "298 K": 37.2, "600 K": 54.1, "1000 K": 66.8}, "isochoric_heat_capacity_J_per_K_mol_atoms": {"50 K": 9.0, "100 K": 16.9, "200 K": 22.3, "298 K": 23.7, "600 K": 24.6, "1000 K": 24.8}, "isochoric_specific_heat_at_298_K_J_per_g_K": 0.287, "mean_on_site_force_constant_N_per_m": {"La": 85, "Mg": 69, "Sb": 98}, "rms_displacement_along_one_axis_at_298_K_Å": {"La": 0.097, "Mg": 0.115, "Sb": 0.101}, "rms_displacement_along_one_axis_at_0_K_Å": {"La": 0.038, "Mg": 0.061, "Sb": 0.04}, "rms_displacement_by_axis_at_298_K_Å": {"La": {"c": 0.096, "perpendicular to c": 0.097}, "Mg": {"c": 0.117, "perpendicular to c": 0.113}, "Sb": {"c": 0.104, "perpendicular to c": 0.1}}}, "structure": {"cell": {"a": 8.122, "c": 22.649}, "sites": [["La", "6c", 0, 0, 0.1662], ["Mg", "18f", 0.0041, 0.3263, 0.6221], ["Sb", "18f", 0.0027, 0.3416, 0.4174]], "relaxed_in": "r²SCAN+rVV10", "starting_structure": "a calculated one from the Alexandria database"}, "ground_state": {"method": "r²SCAN+rVV10", "program": "dft", "energy_above_hull_meV_per_atom": 0, "magnetic_order": "none"}, "notes_on_the_results": {"notes": ["The optical frequencies at Γ are without the shift of the longitudinal modes, which takes none above the highest.", "The zone's boundary is listed only where a wave doubles the cell. The softest mode there has 61% of its kinetic energy on Sb, 28% on La and 11% on Mg."]}, "run_times": {"this_property": ["r²SCAN+rVV10 single point (14 atoms, 4×4×4 k-mesh): 21 s on 4 vCPUs (AMD EPYC).", "r²SCAN+rVV10 single point, 63 runs: from 12 s (14 atoms, 4×4×4 k-mesh) to 45 s (28 atoms, 32 k-points) on 16 vCPUs, summing to 31 min.", "r²SCAN DFPT permittivity and Born charges with their ground state (14 atoms, 50 k-points, 5×5×5 k-mesh for the density and further k-points of its own for the field's response): 1.7 min on 16 vCPUs (AMD EPYC).", "phonopy, phonon spectrum and thermal properties from given force constants (14 atoms): 4 s on 4 vCPUs (AMD EPYC).", "phonopy, phonon density of states from given force constants (14 atoms): 3 s on 4 vCPUs (AMD EPYC).", "phonopy, phonon dispersion from given force constants (14 atoms): 2 s on 4 vCPUs (AMD EPYC).", "Together these used 8.8 vCPU-hours."]}}